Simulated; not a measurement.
{"formula": "CrSbO5", "space_group": "C2/c", "property": "effective masses", "method": {"name": "r²SCAN+U without spin–orbit coupling or phonons, as the bare bands' conductivity masses, averaged over each edge's carriers at 300 K", "program": "The DFT code and BoltzTraP2 26.3.1"}, "notes": ["A carrier's mass is the harmonic mean over directions.", "The distance to the next band is the least at one k-point, among the states within 0.1 eV of the edge.", "The moments are held in their order, which a real crystal may have lost at 300 K. Another order, even of nearly the same energy, can halve or double a heavy mass.", "These masses can depend strongly on the U, and with the same U two codes differed by a quarter in one of our tests. Real carriers in such a crystal may hop as small polarons, which are left out.", "The remaining notes are on the crystal's structure and ground state.", "r²SCAN+U can choose the wrong magnetic order, or give one to a crystal that really has none."], "caution": "Some of these results are doubtful; see the notes after them.", "structure": {"cell": {"a": 6.821, "b": 8.603, "c": 7.157, "beta": 112.81}, "sites": [["Cr", "4e", 0, 0.3328, 0.25], ["Sb", "4a", 0, 0, 0], ["O", "4e", 0, 0.9167, 0.25], ["O", "8f", 0.0971, 0.2103, 0.1213], ["O", "8f", 0.1915, 0.4429, 0.421]], "relaxed_in": "r²SCAN+U (U = 1 eV on Cr)", "starting_structure": "a calculated one from the Open Quantum Materials Database"}, "values": {"electron_mass_mₑ": 4.3, "electron_masses_by_direction_mₑ": {"along b": 3.0, "at 8° from a": 4.0, "at 8° from the normal to the ab plane": 9.0}, "electron_density_of_states_mass_mₑ": 4.0, "effective_density_of_conduction_states_at_300_K_per_cm3": 2e+20, "distance_to_the_next_conduction_band_of_its_spin_eV": 0.05, "hole_mass_mₑ": 4.5, "hole_masses_by_direction_mₑ": {"at 3° from a": 2.3, "along b": 7.7, "at 3° from the normal to the ab plane": 11}, "hole_density_of_states_mass_mₑ": 5.3, "effective_density_of_valence_states_at_300_K_per_cm3": 3e+20, "distance_to_the_next_valence_band_of_its_spin_eV": 0.0}, "ground_state": {"method": "r²SCAN+U", "program": "dft", "energy_above_hull_meV_per_atom": 120, "magnetic_order": "antiferromagnetic"}, "notes_on_the_results": {"notes": ["The gap of these bands, 0.78 eV, is well under HSE06's, 2.38, but HSE06 can overstate the gaps of such compounds, so either may be the nearer.", "The magnetic cell is twice as large as the crystal's primitive cell. That folds the bands, so the next band can be the same one, brought from another wavevector.", "The remaining notes are on the crystal's structure and ground state.", "In our tests on oxides of tetravalent or pentavalent Cr, so narrow a gap in r²SCAN with a U was typically a quarter of HSE06's. So it may be several times too narrow, though the only one that we could set against measurement was too wide."], "on_the_method": {"known_error": "We have no test on magnets or on bands as narrow as its electrons' and holes', whose masses depend strongly on the functional and the U, and whose real carriers often hop as small polarons."}}, "run_times": {"this_property": ["r²SCAN+U single point with band energies, 5 runs (28 atoms, 120 k-points, spin-polarised): from 31 s (bands at 50 k-points) to 82 s (bands at 320 k-points) on 16 vCPUs (AMD EPYC), summing to 5.0 min.", "BoltzTraP2, band interpolation and Boltzmann transport (28 atoms, 8 bands, 355 irreducible k-points): 7 s on 4 vCPUs (AMD EPYC).", "Together these used 81 vCPU-minutes."]}}